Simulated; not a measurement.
{"formula": "Cs5At2Cl3", "space_group": "C2/m", "property": "relaxed structure and formation energy", "method": {"name": "r²SCAN+rVV10", "program": "our DFT code", "known_error": "On compounds with a large volume per atom in our tests, it missed measured formation enthalpies by 0.06 eV per atom and volumes by 1.7% on average."}, "notes": ["A learned potential took the relaxation's first steps, and DFT finished it. No distortion of lower symmetry was looked for, except any that an order of spins or orbitals brings, so the crystal may be unstable against one.", "The values with spin–orbit coupling rest on a further run, with no atom moved. All the others leave it out. In our tests on six compounds, our DFT code and VASP differed by 0.01 eV per atom on average in the coupling's effect on the formation energy.", "The hull is built from a list of measured and predicted phases of these elements, in the same method. Most of those were relaxed by a learned potential and then loosely by DFT, which in a few left the potential's cell as it was.", "A label such as Cs1 counts that element's sites, in the structure's order.", "The formation energy is relative to bcc Cs, solid At₂ (a calculated form, as the solid has never been made) and Cl₂ molecules.", "Our list of phases has no other structure of this formula, so none was compared.", "Nearly all the compounds of At from which the hull is built are copies of like elements' compounds, so a missing competing phase is likelier than usual.", "Spin–orbit coupling, left out unless a result names it, is strong in At. In our r²SCAN tests it raised four astatides' formation energies by 0.2 eV per At atom, lowered KAtF₄'s by as much, and narrowed the astatides' gaps by up to 0.9 eV.", "Astatine has no stable isotope, so this crystal is radioactive.", "The gap in r²SCAN+rVV10 is typically 20 to 30% too narrow, by our tests.", "With spin–orbit coupling a gap in r²SCAN+rVV10 is usually too narrow, so it needn't be nearer the real one than the gap without."], "structure": {"cell": {"a": 18.274, "b": 5.133, "c": 12.956, "beta": 125.73}, "sites": [["Cs", "2a", 0, 0, 0], ["Cs", "4i", 0.0834, 0, 0.4128], ["Cs", "4i", 0.2996, 0, 0.1902], ["At", "4i", 0.3303, 0, 0.7298], ["Cl", "2d", 0, 0.5, 0.5], ["Cl", "4i", 0.1169, 0, 0.876]], "relaxed_in": "r²SCAN+rVV10", "before_relaxation": {"source": "a guess, made by putting other elements into another crystal's structure, with its cell estimated from like compounds, by learned potentials and a fit to DFT's volumes", "space_group": "C2/m", "cell": {"a": 18.577, "b": 5.138, "c": 13.305, "beta": 126.22}, "sites": [["Cs", "2a", 0, 0, 0], ["Cs", "4i", 0.0761, 0, 0.4065], ["Cs", "4i", 0.3042, 0, 0.1894], ["At", "4i", 0.3236, 0, 0.7214], ["Cl", "2d", 0, 0.5, 0.5], ["Cl", "4i", 0.1173, 0, 0.8821]]}}, "values": {"formation_energy_eV_per_atom": -1.989, "energy_above_hull_meV_per_atom": 61, "band_gap_eV": 3.99, "gap_is_direct": true, "least_direct_gap_eV": 3.99, "density_g_per_cm3": 4.01, "volume_Å3_per_atom": 49.32, "magnetic_order": "none", "formation_energy_with_spin_orbit_eV_per_atom": -1.945, "band_gap_with_spin_orbit_eV": 3.28, "least_direct_gap_with_spin_orbit_eV": 3.28, "dimensions_of_bonding": 3, "is_polar": false, "nearest_neighbours_Å": {"Cs–Cl": 3.34, "Cs–At": 3.95}, "neighbours": {"Cs1": "2 Cl at 3.34 Å (180° apart) and 4 At at 3.97 Å [CsCl₂At₄ octahedron, angles 80 to 100°]", "Cs2": "3 Cl (1 at 3.38 and 2 at 3.49 Å) and 3 At (1 at 3.95 and 2 at 3.99 Å) [CsCl₃At₃ octahedron, angles 80 to 96°]", "Cs3": "4 Cl (2 at 3.34, 1 at 3.44 and 1 at 3.51 Å) and 2 At at 4.02 Å [CsCl₄At₂ octahedron, angles 79 to 100°]", "At": "7 Cs at 3.95 to 4.02 Å", "Cl1": "6 Cs (4 at 3.49 and 2 at 3.51 Å)", "Cl2": "5 Cs (3 at 3.34, 1 at 3.38 and 1 at 3.44 Å)"}, "lowest_mixture_of_other_formulas": [{"formula": "CsCl", "space_group": "Pm-3m", "share_of_atoms": 0.6, "formation_energy_eV_per_atom": -2.341, "structure_is_from": "the Materials Project"}, {"formula": "CsAt", "space_group": "Pm-3m", "share_of_atoms": 0.4, "formation_energy_eV_per_atom": -1.614, "structure_is_by_analogy": true}], "energy_above_that_mixture_meV_per_atom": 61}, "notes_on_the_results": {"notes": ["The relaxed crystal is itself among the listed phases, one built by analogy with a form of Cs₅I₂Cl₃.", "No moments survive from a start with parallel spins.", "The band gap is direct, at Γ."]}, "run_times": {"relaxation_and_ground_state": ["The learned potential PET-MAD, first guess at the structure, which DFT may not use (10 atoms): 8 s on 4 vCPUs (AMD EPYC).", "Our DFT code, r²SCAN+rVV10 single point, 2 runs (10 atoms, 24 k-points): 50 s and 1.9 min (spin-polarised) on 4 vCPUs (Intel Xeon).", "Our DFT code, r²SCAN+rVV10 relaxation, 2 runs (10 atoms): 31 s (80 k-points, 2 steps) and 3.3 min (24 k-points, 17 steps) on 16 vCPUs (Intel Xeon).", "Our DFT code, r²SCAN+rVV10 single point with band energies (10 atoms, 24 k-points, bands at 64 k-points): 21 s on 16 vCPUs (Intel Xeon).", "Our DFT code, r²SCAN+rVV10 single point with band energies (10 atoms, 24 k-points, bands at 5 k-points): 56 s on 4 vCPUs (Intel Xeon).", "Our DFT code, r²SCAN+rVV10+SOC single point with band energies, 2 runs (10 atoms, 24 k-points): 44 s (bands at 10 k-points) and 5.0 min (with a search for the band edges over many further k-points) on 16 vCPUs.", "Together these used 2.9 vCPU-hours."]}}